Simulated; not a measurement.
{"formula": "Rb2NdBiS4", "space_group": "P2/m", "property": "relaxed structure and formation energy", "method": {"name": "r²SCAN+rVV10", "program": "our DFT code"}, "notes": ["A learned potential took the relaxation's first steps, and DFT finished it. No distortion of lower symmetry was looked for, except any that an order of spins or orbitals brings, so the crystal may be unstable against one.", "The hull is built from a list of measured and predicted phases of these elements, in the same method. Most of those were relaxed by a learned potential and then loosely by DFT, which in a few left the potential's cell as it was.", "A label such as Rb1 counts that element's sites, in the structure's order.", "The formation energy is relative to bcc Rb, double hcp Nd, rhombohedral Bi and orthorhombic S₈.", "Our list of phases has no other structure of this formula, so none was compared.", "Nd is calculated as trivalent, with its 4f electrons held in the core, so their moment and levels are left out. Its PAW file is pslibrary's, regenerated with an added f projector that was set by agreement with VASP.", "Holding 4f in the core leaves false steps in formation energy from one lanthanide to the next. The energy above the hull mostly cancels these steps. A frozen 4f shell overstates the lanthanides' contraction. In our r²SCAN tests against measured cells, insulators' volumes were typically 2% too large with Pr or Nd and 1 to 2% too small with Dy to Tm, against 0.5% too large with Y, La or Lu.", "Without spin–orbit coupling, the gap in r²SCAN+rVV10 of a compound of Pb, Bi or Po can be far wider than the real one, as it is in PbTe and Bi₂Te₃."], "values": {"formation_energy_eV_per_atom": -1.536, "energy_above_hull_meV_per_atom": 0, "band_gap_eV": 2.36, "gap_is_direct": false, "least_direct_gap_eV": 2.52, "density_g_per_cm3": 4.72, "volume_Å3_per_atom": 28.69, "magnetic_order_without_4f_moments": "none", "dimensions_of_bonding": 3, "is_polar": false, "nearest_neighbours_Å": {"Bi–S": 2.85, "Nd–S": 2.86, "Rb–S": 3.31}, "neighbours": {"Rb1": "6 S (4 at 3.31 and 2 at 3.32 Å) [RbS₆ octahedron, angles 78 to 102°]", "Rb2": "6 S at 3.31 Å [RbS₆ octahedron, angles 78 to 102°]", "Nd": "6 S at 2.86 Å [NdS₆ octahedron, angles 86 to 94°]", "Bi": "6 S (2 at 2.85 and 4 at 2.86 Å) [BiS₆ octahedron, angles 86 to 94°]", "S1": "1 Bi at 2.85 Å, 2 Nd at 2.86 Å and 3 Rb (2 at 3.31 and 1 at 3.32 Å)", "S2": "2 Bi at 2.86 Å, 1 Nd at 2.86 Å and 3 Rb at 3.31 Å"}, "lowest_mixture_of_other_formulas": [{"formula": "RbBiS2", "space_group": "R-3m", "share_of_atoms": 0.5, "formation_energy_eV_per_atom": -0.934, "structure_is_from": "the Materials Project"}, {"formula": "RbNdS2", "space_group": "R-3m", "share_of_atoms": 0.5, "formation_energy_eV_per_atom": -2.133, "structure_is_from": "the Materials Project"}], "energy_above_that_mixture_meV_per_atom": -2}, "structure": {"cell": {"a": 7.228, "b": 4.164, "c": 7.995, "beta": 107.43}, "sites": [["Rb", "1a", 0, 0, 0], ["Rb", "1e", 0.5, 0.5, 0], ["Nd", "1f", 0, 0.5, 0.5], ["Bi", "1g", 0.5, 0, 0.5], ["S", "2m", 0.2343, 0, 0.701], ["S", "2n", 0.2664, 0.5, 0.2982]], "relaxed_in": "r²SCAN+rVV10", "before_relaxation": {"source": "a calculated one from the Alexandria database", "space_group": "P2/m", "cell": {"a": 7.3, "b": 4.214, "c": 8.082, "beta": 107.47}, "sites": [["Rb", "1a", 0, 0, 0], ["Rb", "1e", 0.5, 0.5, 0], ["Nd", "1f", 0, 0.5, 0.5], ["Bi", "1g", 0.5, 0, 0.5], ["S", "2m", 0.2323, 0, 0.6981], ["S", "2n", 0.2664, 0.5, 0.3006]]}}, "notes_on_the_results": {"notes": ["Through its 6 S, Nd shares edges with 2 Nd and 4 Bi. Through its 6 S, Bi shares edges with 4 Nd and 2 Bi. That count leaves out Rb.", "No moments survive from a start with parallel spins.", "The band gap is indirect, from the zone-boundary point k = (0, 0.5, 0.5) to the zone-boundary point k = (0, 0, 0.5). The least direct gap lies at the zone-boundary point k = (0.5, 0, 0). Here k is in the reciprocal axes of the conventional cell.", "A further run with spin–orbit coupling gave no result, since in it the electrons did not reach self-consistency."], "on_the_method": {"known_error": "On compounds with a large volume per atom in our tests, it missed measured formation enthalpies by 0.06 eV per atom and volumes by 1.7% on average. Its competing phases and elements may have used any of our builds. Put on one zero, their energies agreed within 0.13 meV per atom in nine of ten, but about one magnetic run in fifty ended in another state."}}, "run_times": {"relaxation_and_ground_state": ["The learned potential PET-OMat, first guess at the structure, which DFT may not use (8 atoms): 5 s on 4 vCPUs (AMD EPYC).", "Our DFT code, r²SCAN+rVV10 single point, 2 runs (8 atoms): 11 s (168 k-points) and 21 s (48 k-points, spin-polarised) on 4 vCPUs (Intel Xeon).", "Our DFT code, r²SCAN+rVV10 relaxation (8 atoms, 48 k-points, 5 steps): 15 s on 4 vCPUs (Intel Xeon).", "Our DFT code, r²SCAN+rVV10 single point with band energies (8 atoms, 48 k-points, bands at 98 k-points): 9 s on 16 vCPUs (Intel Xeon).", "Our DFT code, r²SCAN+rVV10 single point with band energies, 2 runs (8 atoms, 48 k-points): 9 s (bands at 11 k-points) and 11 s (bands at 26 k-points) on 4 vCPUs (Intel Xeon)."]}}